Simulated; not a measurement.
{"property": "hyperfine couplings of a paramagnetic defect, as ESR and ENDOR would see them", "host": "hexagonal La₂O₃", "formula": "La2O3", "defect": "Sr on a site of La", "symbol": "Sr_La", "charge": 0, "spin_S": "1/2", "method": "Every coupling is calculated by DFT, and not measured, in the plane-wave PAW program VASP 6.6.1 (a patched build), with the tensors as in Szász, Hornos, Marsman and Gali (Phys. Rev. B 88, 075202). Each is under its method's name: the screened hybrid HSE06; DD-PBE0, an unscreened hybrid with a share of 1/ε∞ = 0.225 of exact exchange (with ε∞ from r²SCAN in our DFT code); the meta-GGA r²SCAN; or the GGA PBEsol. With less exact exchange a trapped carrier tends to spread further. The cell has 120 sites, on r²SCAN's lattice from our DFT code, with the Γ point alone, a cutoff of 400 eV and the PAW files La_GW, O and Sr_sv_GW. The starting structure and the spin came from an earlier search over sites, shapes and spins, in r²SCAN and HSE06 in our DFT code. HSE06 relaxed it at that spin, aiming at forces under 0.05 eV/Å. Each method was then made self-consistent at that one structure and spin, from HSE06's orbitals. The contact term includes VASP's perturbative term for the core's polarisation at O, which VASP finds with a GGA's potential in every method. It leaves out the frozen core's polarisation at La and Sr. No quadrupole coupling is given for La, as the field gradient there depends too much on the PAW file or on spin–orbit coupling. The calculation is scalar-relativistic, with no spin–orbit coupling, and so has no g shift and no orbital term. It has no vibrations either. Nuclear spins, moments and abundances are from EasySpin's table, after Stone (IAEA INDC(NDS)-0658 and 0650).", "lab_check": "For nuclei other than transition-metal guests' own, the method passed its check against 73 measured couplings of 45 centres: HSE06's median error in a coupling's size was 7%, with 65 within 30%. DD-PBE0's was 7%, r²SCAN's 10% and PBEsol's 19%. HSE06's median error in 16 measured quadrupole couplings' sizes was 8%, and 58 of 71 centres had the point group of their source's model. Signs weren't checked, and many of the measured values were read from abstracts or from others' tables. Another 8 measured centres have no finished calculation.", "known_error": "In tests in HSE06 on a few centres, the largest coupling of the atom with the most spin changed by up to 7% in a cell twice as large (5 centres, in SiC, AlN, Si₃N₄ and HfO₂), by up to 3% with a higher cutoff and finer grids (9 centres), and by under 1% when relaxed further (10). In the first two of those tests, weaker couplings changed by up to 11% and 6%. All of those were at the Γ point. For five more centres in smaller cells of InGaZnO₄, In₂O₃ and ZnO, three of them at a mean-value point, the higher cutoff and finer grids changed none by over 4%. In narrower gaps the spin reaches further, and the errors are larger: for Se⁺ in Si, in PBEsol, 512 sites on a mesh changed the nearest Si's coupling by about 20%, and a weaker one by over a factor of two. Each PAW file was tested on a few small radicals or free ions, against all-electron X2C in PySCF in the same functional, with the coupling's operator by our own code. Each isotope below has VASP's error in a for the worst test with s-like spin, and for the worst with pure p or d spin, whose a comes from polarisation alone, where there was such a test. Those errors are percentages of the all-electron HSE06 value, and a positive one lies on the side away from zero. With p or d spin, much of r²SCAN's and PBEsol's difference from HSE06 in a is this error in the core's treatment, so b and the atoms' spins compare the functionals more fairly. The field gradients weren't tested in that way. Quadrupole couplings of B, Zn, Ga, Ge and In may be somewhat off. Searching 61 defects again, with three times the random moves, found a lower state at 7 of their 183 stable charges (4%).", "definitions": "Couplings are for H = S·A·I, with the state's whole spin S, and include the sign of the isotope's magnetic moment. The isotropic part a is the contact term. The axial part b is half of the dipolar principal value of largest size, so an axial tensor has a + 2b along its axis and a − b across it. At g = 2, 28.0 MHz splits a line by 1 mT. Vzz is the electric field gradient's principal value of largest size, and η is |Vxx − Vyy|/|Vzz|. In the methods other than HSE06, b and Vzz are from the principal values whose axes lie nearest to HSE06's. An atom's spin is the net spin, in electrons, of all the space that is nearer to it than to any other atom, so a vacancy's is shared among its neighbours. The parts by angular momentum are those within its PAW sphere, which misses much of a diffuse orbital and can take in some of a neighbour's. Places are in Å from the defect's middle. They and the axes are in the Cartesian frame of the primitive cell below. A small v is a vacancy.", "notes": ["The search met a lower state, at this charge or another, in which the host had rearranged further or another defect had formed. That state wasn't taken as a start.", "A list of an atom's neighbours stops at twelve, so more can lie within its range of lengths."], "structure_in_HSE06": {"in_words": "One Sr lies on a 7-fold site of La, with 7 O at 2.38 to 2.86 Å.", "atoms_as_element_x_y_z_spin": ["Sr 0.00 0.00 0.00 0.00", "O 1.99 1.13 -0.66 0.00", "O -0.11 -2.36 -0.59 0.03", "O -2.09 1.09 -0.63 0.01", "O -0.04 -0.03 -2.54 0.00", "O -2.04 -1.19 1.54 0.88", "O -0.09 2.34 1.61 0.00", "O 1.99 -1.27 1.62 0.00", "O -0.08 -0.06 3.65 0.01", "La 1.91 1.09 3.04 0.00", "La 1.94 1.08 -3.06 0.00", "La -0.07 -2.31 -3.04 0.00"]}, "spin_on_all_atoms_by_element": {"HSE06": {"La": -0.01, "O": 1.01, "Sr": 0.0}, "DD-PBE0": {"La": -0.01, "O": 1.01, "Sr": 0.0}, "r²SCAN": {"La": -0.02, "O": 1.02, "Sr": 0.0}, "PBEsol": {"La": -0.01, "O": 1.01, "Sr": 0.0}}, "isotopes": {"⁸⁷Sr": {"I": "9/2", "γ/2π_MHz/T": -1.851, "Q_barn": 0.305, "natural_abundance_percent": 7.0, "tests_on_radicals": {"with s-like spin": {"all_electron_a_in_HSE06_MHz": -405, "VASP's_error_percent": {"HSE06": -2, "r²SCAN": 24, "PBEsol": -1}}, "VASP's_error_in_b_in_HSE06_percent": 8}}, "¹⁷O": {"I": "5/2", "γ/2π_MHz/T": -5.774, "Q_barn": -0.0256, "natural_abundance_percent": 0.038, "tests_on_radicals": {"with s-like spin": {"all_electron_a_in_HSE06_MHz": -275, "VASP's_error_percent": {"HSE06": 3, "r²SCAN": 15, "PBEsol": 6}}, "with pure p spin": {"all_electron_a_in_HSE06_MHz": -58.8, "VASP's_error_percent": {"HSE06": 5, "r²SCAN": 69, "PBEsol": 19}}, "VASP's_error_in_b_in_HSE06_percent": 2}}, "¹³⁹La": {"I": "7/2", "γ/2π_MHz/T": 6.061, "Q_barn": 0.2, "natural_abundance_percent": 99.91, "tests_on_radicals": {"with pure d spin": "none", "with s-like spin": {"all_electron_a_in_HSE06_MHz": 2920, "VASP's_error_percent": {"HSE06": -8, "r²SCAN": -11, "PBEsol": -17}}, "VASP's_error_in_b_in_HSE06_percent": -2}}}, "about_the_shells": "No symmetry was imposed on the runs. The approximate point group has those of the crystal's operations that keep the nearby atoms within 0.07 Å (0.2 Å in a flexible network, if its bonds match), and the main spins and their couplings within 15%, in HSE06 or on a mesh if one was run. Spins and tensors are averaged over it, since the supercell and its k-point often have less symmetry than the defect. Where they split like nuclei by more than that, the group found is too low. A shell is the nuclei of one element that lie about as far from the defect's middle and whose principal values match within about 5% of the largest, by symmetry or by chance. Its values are their mean, and its place, neighbours and axis are those of one of them. Only the defect's own atoms, those with the most spin and the most strongly coupled are given, and none that lies nearly as close to the defect's image in the next cell. The values are for one frozen structure, whose spin can be gathered on fewer atoms than ESR finds. A real centre that hops or tunnels between like distortions shows their average, and one on another of the host's sites may differ.", "approximate_point_group": "C1", "shells": [{"nucleus": "⁸⁷Sr", "count": 1, "role": "the defect's own", "place_Å": "0.00 0.00 0.00", "from_the_nearest_atom_with_the_most_spin_Å": 2.82, "neighbours": "7 O at 2.38 to 2.86 Å", "spin_on_each_atom": {"HSE06": 0.0, "DD-PBE0": 0.0, "r²SCAN": -0.002, "PBEsol": -0.002}, "spin_in_its_sphere_in_HSE06": {"s": -0.003, "p": 0.001, "d": -0.001, "f": 0.001}, "isotropic_a_MHz": {"HSE06": 3.73, "DD-PBE0": 3.94, "r²SCAN": 4.96, "PBEsol": 3.01}, "axial_b_MHz": {"HSE06": -0.77, "DD-PBE0": -0.75, "r²SCAN": -0.6, "PBEsol": -0.23}, "principal_values_in_HSE06_MHz": [4.54, 4.45, 2.19], "axis_of_b_in_HSE06": "0.71 0.32 -0.63", "quadrupole_coupling_eQVzz/h_MHz": {"HSE06": 50.3, "DD-PBE0": 50.2, "r²SCAN": 50.6, "PBEsol": 46.3}, "η_in_HSE06": 0.09}, {"nucleus": "¹⁷O", "count": 1, "role": "the one with the most spin in HSE06", "place_Å": "-2.04 -1.19 1.54", "neighbours": "5 La at 2.80 to 2.84 Å, 1 Sr at 2.82 Å and 6 O at 3.01 to 3.15 Å", "spin_on_each_atom": {"HSE06": 0.877, "DD-PBE0": 0.863, "r²SCAN": 0.708, "PBEsol": 0.461}, "spin_in_its_sphere_in_HSE06": {"s": 0.011, "p": 0.681}, "isotropic_a_MHz": {"HSE06": -35.5, "DD-PBE0": -34.2, "r²SCAN": -74.1, "PBEsol": -14.4}, "core's_part_of_a_in_HSE06_MHz": 106, "axial_b_MHz": {"HSE06": -123, "DD-PBE0": -122, "r²SCAN": -101, "PBEsol": -63.1}, "principal_values_in_HSE06_MHz": [-282, 87.8, 87.5], "axis_of_b_in_HSE06": "-0.29 0.05 0.96", "quadrupole_coupling_eQVzz/h_MHz": {"HSE06": -16.0, "DD-PBE0": -15.8, "r²SCAN": -12.8, "PBEsol": -7.57}, "η_in_HSE06": 0.01}, {"nucleus": "¹³⁹La", "count": 1, "place_Å": "-4.06 -2.39 3.07", "from_the_nearest_atom_with_the_most_spin_Å": 2.8, "neighbours": "7 O at 2.30 to 2.80 Å", "spin_on_each_atom": {"HSE06": 0.001, "DD-PBE0": 0.001, "r²SCAN": -0.001, "PBEsol": -0.001}, "spin_in_its_sphere_in_HSE06": {"p": 0.003, "d": -0.003, "f": 0.001}, "isotropic_a_MHz": {"HSE06": -22.6, "DD-PBE0": -23.9, "r²SCAN": -21.8, "PBEsol": -17.4}, "axial_b_MHz": {"HSE06": 8.09, "DD-PBE0": 7.99, "r²SCAN": 7.09, "PBEsol": 3.02}, "principal_values_in_HSE06_MHz": [-31.0, -30.3, -6.37], "axis_of_b_in_HSE06": "0.74 0.38 -0.55"}, {"nucleus": "¹³⁹La", "count": 1, "place_Å": "-2.03 -3.54 -0.02", "from_the_nearest_atom_with_the_most_spin_Å": 2.82, "neighbours": "7 O at 2.30 to 2.82 Å", "spin_on_each_atom": {"HSE06": -0.002, "DD-PBE0": -0.002, "r²SCAN": -0.003, "PBEsol": -0.002}, "spin_in_its_sphere_in_HSE06": {"p": 0.001, "d": -0.002, "f": 0.001}, "isotropic_a_MHz": {"HSE06": -18.9, "DD-PBE0": -19.8, "r²SCAN": -21.0, "PBEsol": -17.8}, "axial_b_MHz": {"HSE06": 3.94, "DD-PBE0": 3.74, "r²SCAN": 2.91, "PBEsol": -2.44}, "principal_values_in_HSE06_MHz": [-23.3, -22.5, -11.1], "axis_of_b_in_HSE06": "0.03 0.87 0.49"}, {"nucleus": "¹³⁹La", "count": 1, "place_Å": "-2.00 1.20 3.06", "from_the_nearest_atom_with_the_most_spin_Å": 2.84, "neighbours": "7 O at 2.31 to 2.84 Å", "spin_on_each_atom": {"HSE06": -0.002, "DD-PBE0": -0.002, "r²SCAN": -0.003, "PBEsol": -0.002}, "spin_in_its_sphere_in_HSE06": {"p": 0.001, "d": -0.002}, "isotropic_a_MHz": {"HSE06": -18.2, "DD-PBE0": -18.7, "r²SCAN": -18.1, "PBEsol": -15.4}, "axial_b_MHz": {"HSE06": 3.03, "DD-PBE0": 2.91, "r²SCAN": 2.7, "PBEsol": -2.47}, "principal_values_in_HSE06_MHz": [-21.7, -20.8, -12.1], "axis_of_b_in_HSE06": "-0.16 0.84 0.52"}, {"nucleus": "¹³⁹La", "count": 1, "place_Å": "-4.05 -0.01 -0.02", "from_the_nearest_atom_with_the_most_spin_Å": 2.8, "neighbours": "7 O at 2.31 to 2.80 Å", "spin_on_each_atom": {"HSE06": -0.004, "DD-PBE0": -0.004, "r²SCAN": -0.005, "PBEsol": -0.005}, "spin_in_its_sphere_in_HSE06": {"d": -0.002}, "isotropic_a_MHz": {"HSE06": -14.4, "DD-PBE0": -14.4, "r²SCAN": -14.4, "PBEsol": -8.47}, "axial_b_MHz": {"HSE06": -0.77, "DD-PBE0": -0.7, "r²SCAN": -0.84, "PBEsol": 0.18}, "principal_values_in_HSE06_MHz": [-15.9, -14.1, -13.1], "axis_of_b_in_HSE06": "0.13 -0.14 0.98"}, {"nucleus": "¹⁷O", "count": 1, "place_Å": "-3.92 -0.09 3.62", "from_the_nearest_atom_with_the_most_spin_Å": 3.01, "neighbours": "4 La at 2.37 to 2.49 Å", "spin_on_each_atom": {"HSE06": 0.032, "DD-PBE0": 0.035, "r²SCAN": 0.058, "PBEsol": 0.074}, "spin_in_its_sphere_in_HSE06": {"s": 0.001, "p": 0.031}, "isotropic_a_MHz": {"HSE06": -3.96, "DD-PBE0": -3.88, "r²SCAN": -7.91, "PBEsol": -3.77}, "core's_part_of_a_in_HSE06_MHz": 4.96, "axial_b_MHz": {"HSE06": -5.92, "DD-PBE0": -6.4, "r²SCAN": -9.75, "PBEsol": -11.3}, "principal_values_in_HSE06_MHz": [-15.8, 2.01, 1.91], "axis_of_b_in_HSE06": "-0.66 0.33 0.67", "quadrupole_coupling_eQVzz/h_MHz": {"HSE06": -1.08, "DD-PBE0": -1.13, "r²SCAN": -1.45, "PBEsol": -1.66}, "η_in_HSE06": 0.44}, {"nucleus": "¹⁷O", "count": 1, "place_Å": "-0.11 -2.36 -0.59", "from_the_nearest_atom_with_the_most_spin_Å": 3.1, "neighbours": "3 La at 2.33 to 2.45 Å and 1 Sr at 2.43 Å", "spin_on_each_atom": {"HSE06": 0.031, "DD-PBE0": 0.035, "r²SCAN": 0.061, "PBEsol": 0.078}, "spin_in_its_sphere_in_HSE06": {"s": 0.001, "p": 0.03}, "isotropic_a_MHz": {"HSE06": -3.79, "DD-PBE0": -3.74, "r²SCAN": -7.98, "PBEsol": -3.64}, "core's_part_of_a_in_HSE06_MHz": 4.76, "axial_b_MHz": {"HSE06": -5.66, "DD-PBE0": -6.17, "r²SCAN": -10.1, "PBEsol": -11.8}, "principal_values_in_HSE06_MHz": [-15.1, 1.89, 1.83], "axis_of_b_in_HSE06": "-0.55 0.54 0.64", "quadrupole_coupling_eQVzz/h_MHz": {"HSE06": -1.12, "DD-PBE0": -1.17, "r²SCAN": -1.52, "PBEsol": -1.73}, "η_in_HSE06": 0.49}], "agreement_between_methods": {"about": "Each is against HSE06. The overlap is 1 − Σ|s − s′|/Σ(|s| + |s′|) over all atoms, and is 1 where their spins are the same. The counts and the mean are over the shells above that have a principal value of 5 MHz or more in HSE06, and the mean is of the changes' sizes, in the principal value whose axis lies nearest to that of HSE06's largest. DD-PBE0 has nearly HSE06's share of exact exchange in this host, so their agreement is little test.", "DD-PBE0": {"overlap_of_the_atoms'_spins": 0.99, "shells_with_the_same_sign_of_a": "7 of 7", "same_strongest_shell": true, "mean_change_in_the_largest_principal_value_percent": 3}, "r²SCAN": {"overlap_of_the_atoms'_spins": 0.82, "shells_with_the_same_sign_of_a": "7 of 7", "same_strongest_shell": true, "mean_change_in_the_largest_principal_value_percent": 25}, "PBEsol": {"overlap_of_the_atoms'_spins": 0.58, "shells_with_the_same_sign_of_a": "7 of 7", "same_strongest_shell": true, "mean_change_in_the_largest_principal_value_percent": 57}}, "host_crystal": {"space_group": "P-3m1", "primitive_cell_Å": ["3.9352 0.0000 0.0000", "-1.9676 3.4080 0.0000", "0.0000 0.0000 6.1270"], "supercell_matrix": [[2, 4, 0], [2, -2, 0], [-1, -2, -2]], "nearest_image_Å": 13.6}, "run_times": ["a rough start in PBEsol or PBEsol+U, an HSE06 relaxation, and the couplings in HSE06 and then in the three other methods, in VASP (120 atoms): 18,666 s on 16 vCPUs (AMD EPYC)."]}